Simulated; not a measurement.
{"formula": "C14H17N3O2", "space_group": "P-1", "property": "effective masses", "method": {"name": "r²SCAN+rVV10 without spin–orbit coupling or phonons, as the bare bands' conductivity masses, averaged over each edge's carriers at 300 K", "program": "The DFT code and BoltzTraP2 26.3.1"}, "notes": ["A carrier's mass is the harmonic mean over directions.", "The distance to the next band is the least at one k-point, among the states within 0.1 eV of the edge.", "A density-of-states mass gives the effective density of states at 300 K, and can lie under the conductivity mass where a band isn't parabolic.", "Values are capped at 50 mₑ. A heavier mass is only rough, and the interpolation's noise can make it far too light.", "Coordinates of k are in the reciprocal axes of the conventional cell.", "The remaining notes are on the crystal's structure and ground state.", "In a crystal of molecules, the gap in r²SCAN+rVV10 was typically 35 to 45% narrower than by G₀W₀ in our tests."], "values": {"electron_mass_mₑ": 18, "electron_masses_by_direction_mₑ": {"at 10° from the normal to the ab plane": 12, "at 20° from the normal to the ac plane": 16, "at 10° from a": "over 50"}, "electron_density_of_states_mass_mₑ": 12, "effective_density_of_conduction_states_at_300_K_per_cm3": 1e+21, "conduction_bottom_at": "near k = (0.29, 0.13, 0.03)", "distance_to_the_next_conduction_band_eV": 0.01, "hole_mass_mₑ": 8.4, "hole_masses_by_direction_mₑ": {"at 2° from c": 3.5, "at 11° from [1−10]": 18, "at 8° from [110]": "over 50"}, "hole_density_of_states_mass_mₑ": 8.0, "effective_density_of_valence_states_at_300_K_per_cm3": 5.7e+20, "valence_top_at": "Γ", "distance_to_the_next_valence_band_eV": 0.09}, "structure": {"cell": {"a": 7.697, "b": 9.656, "c": 9.657, "alpha": 79.53, "beta": 86.8, "gamma": 73.97}, "sites": [["C", "2i", -0.0043, 0.154, 0.0735], ["C", "2i", 0.0757, 0.0599, 0.1937], ["C", "2i", 0.1624, 0.7387, 0.9061], ["C", "2i", 0.1623, 0.8374, 0.6712], ["C", "2i", 0.1712, 0.5576, 0.3811], ["C", "2i", 0.2333, 0.6312, 0.0249], ["C", "2i", 0.2497, 0.9607, 0.1895], ["C", "2i", 0.2672, 0.5531, 0.1385], ["C", "2i", 0.2744, 0.3174, 0.2934], ["C", "2i", 0.3006, 0.4704, 0.2823], ["C", "2i", 0.297, 0.1079, 0.748], ["C", "2i", 0.3372, 0.2927, 0.8895], ["C", "2i", 0.4025, 0.882, 0.2011], ["C", "2i", 0.4116, 0.2086, 0.7699], ["H", "2i", 0.057, 0.15, 0.9708], ["H", "2i", 0.0315, 0.5662, 0.3568], ["H", "2i", 0.139, 0.3247, 0.259], ["H", "2i", 0.1755, 0.9163, 0.4643], ["H", "2i", 0.1885, 0.6675, 0.3698], ["H", "2i", 0.1583, 0.1736, 0.7252], ["H", "2i", 0.2011, 0.5009, 0.489], ["H", "2i", 0.1982, 0.3576, 0.8658], ["H", "2i", 0.2916, 0.2631, 0.4032], ["H", "2i", 0.2988, 0.0249, 0.8417], ["H", "2i", 0.3615, 0.7688, 0.5279], ["H", "2i", 0.3383, 0.2171, 0.9885], ["H", "2i", 0.3493, 0.0535, 0.6588], ["H", "2i", 0.373, 0.253, 0.2279], ["H", "2i", 0.4182, 0.3657, 0.9027], ["H", "2i", 0.4287, 0.6046, 0.7298], ["H", "2i", 0.4561, 0.3868, 0.6542], ["O", "2i", 0.4094, 0.3055, 0.6391], ["O", "2i", 0.4796, 0.4605, 0.3242], ["N", "2i", 0.0017, 0.9372, 0.679], ["N", "2i", 0.2429, 0.7333, 0.7796], ["N", "2i", 0.245, 0.8434, 0.5457]], "relaxed_in": "r²SCAN+rVV10", "starting_structure": "a measured one from the Crystallography Open Database"}, "ground_state": {"method": "r²SCAN+rVV10", "program": "dft", "energy_above_hull_meV_per_atom": 254, "magnetic_order": "none"}, "notes_on_the_results": {"notes": ["The conduction band comes within 0.02 eV of its bottom at Γ too.", "Electrons, whose edge lies at a point near k = (0.29, 0.13, 0.03): 11.9 mₑ at 10° from the normal to the ab plane, 16.1 at 20° from the normal to the ac plane and 57 at 10° from a, with a harmonic mean of 18.4. Their band comes within 0.02 eV of that edge at Γ, where the gap counts as direct. Their density-of-states mass, with all bands and valleys, is 12.0 mₑ. At the edge's own wavevector, the next band lies 0.15 eV higher. Among the states within 0.1 eV of the edge, that vertical distance falls to about 0.01 eV.", "Holes, whose edge lies at Γ: 3.46 mₑ at 2° from c, 17.5 at 11° from [1−10] and 86 at 8° from [110], with a harmonic mean of 8.39. Their density-of-states mass, with all bands and valleys, is 7.98 mₑ. At the edge's own wavevector, the next band lies 0.32 eV lower. Among the states within 0.1 eV of the edge, that vertical distance falls to about 0.09 eV.", "The remaining notes are on the crystal's structure and ground state.", "Its volume ends 6% smaller than in the measured structure from which it began. The calculation leaves out thermal and zero-point expansion."], "on_the_method": {"known_error": "We have no test on crystals of molecules or on bands as narrow as its electrons' and holes', whose masses depend strongly on the functional, and whose real carriers often hop as small polarons."}}, "run_times": {"this_property": ["r²SCAN+rVV10 single point with band energies, 5 runs (72 atoms, 18 k-points): from 12 s (bands at 1 k-point) to 2.0 min (bands at 320 k-points) on 16 vCPUs (Intel Xeon), summing to 6.0 min.", "BoltzTraP2, band interpolation and Boltzmann transport (72 atoms, 4 bands, 296 irreducible k-points): 2 s on 4 vCPUs (AMD EPYC).", "Together these used 96 vCPU-minutes."]}}